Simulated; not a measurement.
{"formula": "Cu3N", "space_group": "Pm-3m", "property": "effective masses", "method": {"name": "r²SCAN without spin–orbit coupling or phonons, as the bare bands' conductivity masses, averaged over each edge's carriers at 300 K", "program": "The DFT code and BoltzTraP2 26.3.1"}, "notes": ["The distance to the next band is the least at one k-point, among the states within 0.1 eV of the edge.", "Spin–orbit coupling splits a degenerate valence top, and in our tests on nine cubic crystals made the holes' density-of-states mass 1.8 times lighter."], "caution": "Some of these results are doubtful; see the notes after them.", "structure": {"cell": {"a": 3.787}, "sites": [["Cu", "3c", 0, 0.5, 0.5], ["N", "1b", 0.5, 0.5, 0.5]], "relaxed_in": "r²SCAN", "starting_structure": "a measured one from the Crystallography Open Database"}, "values": {"electron_mass_mₑ": 0.22, "electron_density_of_states_mass_mₑ": 0.76, "effective_density_of_conduction_states_at_300_K_per_cm3": 1.6e+19, "conduction_bottom_at": "M", "distance_to_the_next_conduction_band_eV": 3.57, "hole_mass_mₑ": 0.68, "hole_density_of_states_mass_mₑ": 2.1, "effective_density_of_valence_states_at_300_K_per_cm3": 7.6e+19, "valence_top_at": "R", "distance_to_the_next_valence_band_eV": 0.0}, "ground_state": {"method": "r²SCAN", "program": "dft", "energy_above_hull_meV_per_atom": 242, "magnetic_order": "none"}, "notes_on_the_results": {"notes": ["Three bands meet at the valence top.", "The gap of these bands, 0.23 eV, is well under HSE06's with spin–orbit coupling, 0.80, so a light band's mass is probably too light.", "The remaining notes are on the crystal's structure and ground state.", "Learned potentials relaxed some other structures of this formula and put them higher, and DFT didn't calculate them, so one may still be lower.", "In r²SCAN, a gap as narrow as this crystal's is often half the real one, or less."], "on_the_method": {"known_error": "These bands' gap is far from HSE06's, which our tests don't cover, and a light band's mass can then be off by a factor of two or more."}}, "run_times": {"this_property": ["r²SCAN single point with band energies, 6 runs (4 atoms, 500 k-points): from 3 s (bands at 56 k-points) to 8 s (bands at 320 k-points) on 4 vCPUs, summing to 37 s.", "BoltzTraP2, band interpolation and Boltzmann transport (4 atoms, 4 bands, 608 irreducible k-points): 72 s on 4 vCPUs (AMD EPYC).", "Together these used 7.3 vCPU-minutes."]}}